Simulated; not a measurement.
{"formula": "LaCuO2", "space_group": "R-3m", "property": "relaxed structure and ground state", "method": {"name": "PBE0", "program": "dft", "in_general": "The crystal is relaxed with density functional theory in a plane-wave PAW code, using PBE0, a hybrid functional with a quarter of exact exchange, with spin. DFT starts from a learned potential's guess (PET-MAD or PET-OMat) where that lies near the starting structure, and from the starting structure too where the guess goes far. A few collinear magnetic orders are tried wherever a moment survives, and the relaxation keeps the starting symmetry unless such an order lowers it. All this is at 0 K, for perfectly ordered crystals, without zero-point energy, spin–orbit coupling, a Hubbard U or long-range dispersion forces. Here r²SCAN relaxes each crystal first and searches its magnetic orders. PBE0 then relaxes it again on a coarser k-mesh, and its energy is corrected to the usual mesh by the change that r²SCAN shows between the two. In HSE06, where we tested it, that leaves an error of about 2 meV per atom in an insulator, and up to 20 in a metal. Where both functionals give a crystal no moments and a gap of over 0.15 eV, and r²SCAN shows that the coarser mesh displaces its structure, that is corrected in the same way."}, "values": {"volume_Å3_per_atom": 18.08, "density_g_per_cm3": 5.38, "formation_energy_eV_per_atom": -2.46, "band_gap_eV": 4.64, "least_direct_gap_eV": 4.69, "magnetic_order": "none"}, "structure": {"cell": {"a": 3.835, "c": 17.029}, "sites": [["La", "3a", 0, 0, 0], ["Cu", "3b", 0, 0, 0.5], ["O", "6c", 0, 0, 0.3939]], "relaxed_in": "PBE0", "starting_structure": "a measured one from the Crystallography Open Database", "before_relaxation": {"space_group": "R-3m", "cell": {"a": 3.83, "c": 17.1}, "sites": [["La", "3a", 0, 0, 0], ["Cu", "3b", 0, 0, 0.5], ["O", "6c", 0, 0, 0.392]]}}, "measured": ["Measured at an unlisted temperature: a = 3.830 Å and c = 17.100 Å (Haas and Kordes, Zeitschrift für Kristallographie 129, 259, 1969; COD 9008169). The relaxed volume is 0.2% smaller. In the measured cell, the relaxed fractional coordinates put every atom within 0.04 Å of its measured place."], "notes_on_the_results": {"notes": ["Relaxed LaCuO₂: space group R-3m, 4 atoms in the primitive cell, 18.08 Å³ per atom, 5.38 g/cm³", "Neighbours: La has 6 O at 2.44 Å. Cu has 2 O at 1.81 Å (180° apart). O has 1 Cu at 1.81 Å and 3 La at 2.44 Å. The shortest La–Cu distance is 3.60 Å, La–La 3.84 Å and Cu–Cu 3.84 Å.", "Formation energy: −2.460 eV per atom, from double hcp La (space group P6_3/mmc), fcc Cu (space group Fm-3m) and O₂ molecules.", "Magnetism: no moments.", "r²SCAN had relaxed the crystal to 18.09 Å³ per atom.", "Band gap (PBE0): 4.64 eV, indirect, from a point near k = (0.29, 0.29, 1.5) to the zone-boundary point k = (0.5, 0, 0.5). The least direct gap is 4.69 eV, at the zone-boundary point k = (0.5, 0, 0.5). On this structure r²SCAN's gap is 2.81 eV, and direct. Here k is in the reciprocal axes of the conventional cell."]}, "run_times": {"this_calculation": ["r²SCAN single point, 4 runs (4 atoms): from 3 s (108 k-points) to 4 s (675 k-points) on 4 vCPUs (AMD EPYC), summing to 15 s.", "r²SCAN relaxation (4 atoms, 196 k-points, 5 steps): 5 s on 4 vCPUs (AMD EPYC).", "PBE0 relaxation (4 atoms, 108 k-points, 5 steps): 13 s on 16 vCPUs (AMD EPYC).", "r²SCAN single point with band energies, 2 runs (4 atoms, 196 k-points): 3 s (bands at 8 k-points) and 6 s (bands at 99 k-points) on 4 vCPUs (AMD EPYC).", "PBE0 single point with band energies (4 atoms, 196 k-points, bands at 1 k-point): 12 s on 16 vCPUs (AMD EPYC).", "Together these used 8.6 vCPU-minutes."]}}